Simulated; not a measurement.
{"formula": "SrMgAg4Al2", "space_group": "R-3m", "property": "orbital make-up of the electronic states", "method": {"name": "r²SCAN, with Löwdin's projections of the states", "program": "our DFT code", "known_error": "In our tests on 61 crystals, our DFT code and VASP agreed within 0.05 eV on a centre and 1 point on a share nine times in ten, but another choice of orbitals often changes a share by 10 to 60% of itself, and typically moves a centre by 0.1 eV, or by 0.3 for an early metal's d and 0.7 for a metal's p."}, "notes": ["Our DFT code projects the states on free atoms' orbitals, made orthogonal by Löwdin's method, and our own script averages over energy, so counts and shares are approximate.", "A shell's centre is the mean energy of the middle 80% of its filled states, over all its element's atoms, and its marks are the means around their 10% and 90% points. Its count includes its share of the bonds, so a formally empty shell has one too.", "Energies are from the Fermi level, and states are counted down to −12 eV, or −17 for Al 3p. A shell may have gaps between its marks, so its centre is a mean and needn't be a level. Weight in a distant band can pull a mark far out, and the centre too.", "Densities of states are of both spins, and are converged to about 5%, except beside narrow peaks and in dips. Those at the Fermi level are averaged over about 0.1 eV, so beside a steep edge they take in its tail.", "The rest of the states lies in shells that aren't named, such as most elements' outer s, or in no orbital, as between the atoms. Most metals' empty p shells aren't projected on, so their neighbours' counts and shares take in part of that weight.", "The empty d shell of Sr is projected on for the shares, and not for the counts.", "The d shell of Sr is wide enough to take in part of the neighbours' states, so its weight at the Fermi level can be too high."], "values": {"filled_shells": {"Ag 4d": {"electrons_per_atom": 9.8, "centre_eV": -5.48, "lower_mark_eV": -6.3, "upper_mark_eV": -4.6}, "Al 3p": {"electrons_per_atom": 3.0, "centre_eV": -2.67, "lower_mark_eV": -6.2, "upper_mark_eV": -0.4}}, "states_at_the_fermi_level_per_eV_per_atom": 0.38, "mean_states_per_eV_per_atom_in_ranges_from_the_fermi_level": {"−1.5 to 0 eV": 0.37, "−0.3 to 0 eV": 0.35, "0 to 0.3 eV": 0.39, "0 to 1.5 eV": 0.35}, "shares_at_the_fermi_level_percent": {"Al 3p": 42, "Sr 4d": 22, "Ag 4d": 7, "the rest": 29}, "states_at_the_fermi_level_per_eV_per_atom_of_its_element": {"Sr 4d": 0.67, "Ag 4d": 0.053, "Al 3p": 0.63}}, "structure": {"cell": {"a": 4.528, "c": 27.852}, "sites": [["Sr", "3a", 0, 0, 0], ["Mg", "3b", 0, 0, 0.5], ["Ag", "6c", 0, 0, 0.1302], ["Ag", "6c", 0, 0, 0.4057], ["Al", "6c", 0, 0, 0.2379]], "relaxed_in": "r²SCAN", "starting_structure": "a calculated one from the Alexandria database"}, "ground_state": {"method": "r²SCAN", "program": "our DFT code", "energy_above_hull_meV_per_atom": 96, "magnetic_order": "none"}, "notes_on_the_results": {"notes": ["Within 1.5 eV of the Fermi level the density of states, per eV and atom and averaged over about 0.1 eV, is highest (0.41) at +0.25 eV. Within 1.5 eV of the Fermi level it is lowest (0.25) at the upper end of that range."]}, "run_times": {"this_property": ["Our DFT code, r²SCAN single point with density of states, 2 runs (8 atoms, 9×9×9 k-mesh, 17×17×17 k-mesh for the density of states): 22 to 35 s each on 16 vCPUs.", "Of these, the runs added for the analysis of the shells (methods run: r²SCAN) used 5.9 vCPU-minutes.", "Of these, the runs added for the analysis of the Fermi level (methods run: r²SCAN) used 9.3 vCPU-minutes.", "A calculation may also rest on runs that weren't added for it."]}}